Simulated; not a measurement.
{"formula": "BaCuMgF7", "space_group": "P2_1/c", "property": "lattice thermal conductivity", "of": {"temperature_K": 300}, "method": {"name": "the phonons' Boltzmann equation with three-phonon, four-phonon and isotope scattering but none by spins, and wave-like tunnelling between branches, on forces from r²SCAN", "program": "The DFT code, phono3py 4.13 and FourPhonon 1.3, with our own scripts for the force constants", "known_error": "In our test of r²SCAN near 300 K on 44 crystals that are bonded in three dimensions, it lay typically 13% above single crystals' measured values and 50% above polycrystals', and one in ten was off by a factor of 2. None of those was a metal or a magnet, or held hydrogen."}, "notes": ["The crystal is taken as perfectly ordered, and any mixing of its elements on one kind of site, as in a solid solution, would usually lower the conductivity, and greatly if their masses differ widely.", "The conductivity is a mean over directions, for the perfect lattice as it is at 0 K, whether or not that survives to this temperature.", "The force constants were fitted to the forces in 70 randomly displaced supercells, with Born charges found by perturbation theory with PBEsol+U, on the crystal as relaxed in that, with a U of 7 eV on Cu.", "The forces are those of the antiferromagnetic state that was calculated, at 0 K. Heat that the spins carry is left out, and so is their scattering of phonons. That scattering would lower the lattice's part, above all where the spins are disordered. In our test at 300 K, MnF₂, MnO and MnTe, and NiO and Fe₂O₃ with a U, came out at 0.7 to 1.4 times their measured conductivities, but Cr₂O₃ at 3.4 times.", "The strongest bonds set the cubic forces' share, which says little of a loosely held atom.", "The carriers' medians are weighted by the heat that each mode carries, and that of the free path needn't be the product of the other two. These medians follow whichever modes still carry the heat, so more scattering can raise them.", "Branches are counted from the lowest at each wavevector.", "The phonons' mesh has 175 wavevectors, and a listed mode's share of the heat is that of all its equivalent wavevectors together. The modes nearest Γ also stand for the longer waves that the mesh misses, so their shares, and those of the lowest frequencies, depend on the mesh.", "Tunnelling between branches is in the conductivity, and is left out of the shares of the heat and of the medians.", "The heat capacity and the diffusivity too are the vibrations' alone.", "Wavevectors q are in the reciprocal axes of the conventional cell.", "The remaining notes are on the crystal's structure and ground state.", "r²SCAN can choose the wrong magnetic order, or give one to a crystal that really has none."], "caution": "The crystal's structure or ground state is in some doubt; see the notes after the results.", "structure": {"cell": {"a": 5.483, "b": 9.752, "c": 9.509, "beta": 93.07}, "sites": [["Ba", "4e", 0.2385, 0.1804, -0.0005], ["Cu", "4e", 0.3052, 0.6147, 0.1869], ["Mg", "4e", 0.1976, 0.6041, 0.8108], ["F", "4e", 0.0285, 0.7124, 0.2496], ["F", "4e", 0.1199, 0.5423, 0.6256], ["F", "4e", 0.131, 0.0451, 0.6316], ["F", "4e", 0.2411, 0.6905, 0.0024], ["F", "4e", 0.3818, 0.5454, 0.3649], ["F", "4e", 0.3935, 0.0529, 0.3747], ["F", "4e", 0.4764, 0.7216, 0.7467]], "relaxed_in": "r²SCAN", "starting_structure": "a calculated one from the Materials Project"}, "values": {"conductivity_W_per_m_K": 2.3, "conductivity_by_axis_W_per_m_K": {"a": 2.1, "b": 2.3, "c": 2.5}, "isotopically_pure_conductivity_W_per_m_K": 2.3, "conductivity_in_100_nm_grains_W_per_m_K": 1.8, "conductivity_by_axis_within_one_100_nm_grain_W_per_m_K": {"a": 1.7, "b": 1.8, "c": 1.9}, "frequency_below_which_heat_is_carried_in_100_nm_grains_cm-1": {"50%": 49, "90%": 202}, "percent_of_heat_by_the_lowest_three_branches_in_100_nm_grains": 67, "lattice_thermal_diffusivity_mm2_per_s": 0.84, "isochoric_heat_capacity_MJ_per_m3_K": 2.75, "heat_carriers": {"median_free_path_nm": 28, "median_speed_km_per_s": 2.6, "median_lifetime_ps": 10.0, "percent_of_heat_capacity_that_carries_half_the_heat": 0.43}, "frequency_below_which_heat_is_carried_cm-1": {"50%": 44, "90%": 140}, "percent_of_heat_by_frequency_cm-1": {"0 to 50": 62, "50 to 100": 24, "100 to 150": 5, "150 to 200": 2, "200 to 250": 2, "250 to 300": 2, "over 300": 4}, "percent_of_heat_by_branch": {"1": 27, "2": 24, "3": 24, "4": 3, "5": 3, "6": 1, "7 to 120": 18}, "modes_that_carry_the_most_heat": [{"branch": 3, "at": "q = (0, 0, 1/5)", "equivalent_wavevectors": 2, "frequency_cm-1": 37, "speed_km_per_s": 5.1, "lifetime_ps": 21, "percent_of_heat": 4.5}, {"branch": 3, "at": "q = (0, 1/5, 1/5)", "equivalent_wavevectors": 4, "frequency_cm-1": 48, "speed_km_per_s": 4.5, "lifetime_ps": 12, "percent_of_heat": 3.6}, {"branch": 3, "at": "q = (0, 1/5, 0)", "equivalent_wavevectors": 2, "frequency_cm-1": 32, "speed_km_per_s": 4.4, "lifetime_ps": 22, "percent_of_heat": 3.5}, {"branch": 3, "at": "q = (1/7, 0, 0)", "equivalent_wavevectors": 2, "frequency_cm-1": 39, "speed_km_per_s": 4.4, "lifetime_ps": 14, "percent_of_heat": 3.0}, {"branch": 2, "at": "q = (0, 0, 1/5)", "equivalent_wavevectors": 2, "frequency_cm-1": 20, "speed_km_per_s": 2.8, "lifetime_ps": 42, "percent_of_heat": 2.8}, {"branch": 2, "at": "q = (0, 1/5, 0)", "equivalent_wavevectors": 2, "frequency_cm-1": 22, "speed_km_per_s": 3.1, "lifetime_ps": 29, "percent_of_heat": 2.4}, {"branch": 1, "at": "q = (0, 1/5, 1/5)", "equivalent_wavevectors": 4, "frequency_cm-1": 26, "speed_km_per_s": 2.8, "lifetime_ps": 20, "percent_of_heat": 2.3}, {"branch": 1, "at": "q = (0, 1/5, 0)", "equivalent_wavevectors": 2, "frequency_cm-1": 18, "speed_km_per_s": 2.6, "lifetime_ps": 42, "percent_of_heat": 2.3}], "heat_capacity_weighted_anharmonic_linewidth_percent_of_frequency": 2.3, "cubic_forces_at_classical_thermal_displacements_percent_of_harmonic": 19, "four_phonon_percent_of_heat_carrying_phonons_scattering": 6, "tunnelling_percent_of_conductivity": 19}, "ground_state": {"method": "r²SCAN", "program": "dft", "energy_above_hull_meV_per_atom": 0, "magnetic_order": "antiferromagnetic"}, "notes_on_the_results": {"notes": ["The conductivity would be 5% higher without four-phonon scattering, and unchanged in the relaxation-time approximation.", "Our own correction for the longest sound waves, which phono3py's mesh samples poorly, gives 15% of the conductivity.", "The grains' walls are taken to scatter every phonon. The conductivity in grains includes 0.44 W/(m K) of tunnelling, which was calculated again with the walls' scattering added to the modes' widths. The values by axis within one grain include tunnelling.", "Tunnelling isn't calculated again for the mean values without four-phonon scattering and with one isotope of each element, but is held at 0.44 W/(m K).", "By the fitted force constants, the lowest optical mode at Γ is 68 cm⁻¹, moving the atoms mostly along a, with 79% of its kinetic energy on Ba and 15% on F; and the lowest mode of the waves that double the cell, at q = (0, 1/2, 0), is 43 cm⁻¹, with 45% of its kinetic energy on Ba, 34% on F and 15% on Cu. A mode can be low because its atoms are heavy, so these shares needn't show which atom is held most loosely.", "A separate calculation of its harmonic spectrum, by frozen waves, found no imaginary mode at its own wavevectors.", "The remaining notes are on the crystal's structure and ground state.", "Without a U, the gap in r²SCAN of a compound with moments on an open d shell can be several times too narrow."]}, "run_times": {"this_property": ["Drawing of randomly displaced supercells: 6 s on 4 vCPUs (Intel Xeon).", "r²SCAN single point, 74 runs (spin-polarised): from 25 s (120 atoms, 6 k-points) to 6.1 min (200 atoms, 2×2×2 k-mesh) on 16 vCPUs, summing to 2.4 h.", "PBEsol+U single point (40 atoms, 20 k-points, spin-polarised): 63 s on 4 vCPUs (Intel Xeon).", "PBEsol+U single point (40 atoms, 84 k-points, spin-polarised): 69 s on 16 vCPUs (Intel Xeon).", "PBEsol+U relaxation (40 atoms, 20 k-points, spin-polarised, 5 steps): 18 s on 16 vCPUs (AMD EPYC).", "PBEsol+U single point with band energies, 2 runs (40 atoms, 84 k-points, spin-polarised): 2.0 min (bands at 34 k-points) and 4.0 min (bands at 75 k-points) on 16 vCPUs (Intel Xeon).", "PBEsol+U DFPT permittivity and Born charges with their ground state (40 atoms, 54 k-points, further k-points of its own for the field's response, spin-polarised): 6.0 min on 16 vCPUs (Intel Xeon).", "phono3py and FourPhonon, phonon Boltzmann transport with three-phonon scattering and randomly sampled four-phonon processes, after a fit of force constants to given forces (40 atoms, 175 three-phonon q-points): 27 min on 16 vCPUs (Intel Xeon).", "Together these used 49 vCPU-hours."]}}